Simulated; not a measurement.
{"step": "AlH2(Me-amd)* → AlH2* + Me-amd*", "abbreviations": {"Me-amd": "N,N'-dimethylacetamidinate, C4H9N2"}, "face": "Cu(111)", "about": "Part of a network of reactions for the thermal atomic layer deposition of Cu on itself. The slab was cut from the crystal at rev-vdW-DF2's lattice (a = 3.608 Å), and is 6.2 Å thick, with its lowest 50% of atoms held. In rev-vdW-DF2's tests of this slab with Cl, CO and an adatom, a finer k-mesh than the energies' moved an energy of adsorption by up to 0.02 eV (1.4%), a wider cell (where the site was the same) by 0.03 eV (2.2%), and more held layers by 0.04 eV (3.0%), where the percentages are of those energies' mean size.", "method": "Plane-wave PAW DFT in our DFT code. rev-vdW-DF2 made the structures and vibrations, from starts that learned potentials proposed, and r²SCAN+rVV10, optB88-vdW and RPBE are single points on those structures. optB88-vdW is close kin to rev-vdW-DF2, so their agreement shows little, and RPBE has no dispersion, so it binds large fragments too weakly. A star marks what is adsorbed. Each fragment is alone in its cell on a clean face, where a film that grows is crowded and rough. Energies are electronic, with no zero-point energy unless they say so. The slab is Cu64, with its lowest 32 atoms held, in a cell of 0.90 nm² by 25 Å, with a dipole correction. Its k-mesh is 2×2 shifted for structures and 4×4 shifted for energies, which are extrapolated from a Gaussian smearing of 0.2 eV. Each energy had a search for lower electronic states. rev-vdW-DF2's also tested for a magnet, and the other methods have spin only where it found one. Wavenumbers are with the slab held still, so by the reduced mass the stretch of a bond to one of its atoms is too low, by up to about half where that atom is much the lighter. Reactants and products are each at their lowest found, and apart, from runs that aren't among those timed here. Free molecules and solids were relaxed in rev-vdW-DF2 too, in cells and meshes of their own, and each method has one cutoff for them and the slab. Atoms count as bonded within 1.22 times the sum of their covalent radii plus 0.1 Å, and hollows of different stacking aren't told apart.", "search": "The learned potential PET-MAD began 32 scans, and refined the lowest, which it also tried at 24 other places. Another learned potential climbed from 32 copies of the lowest tops. A second search began from a low pose of AlH2(Me-amd)* that DFT had relaxed. DFT tried 3 of the lowest paths, and a lower one may exist. Moves between sites and conformers are taken to be faster than the step. One calculator jumped between all these structures, which is the likely cause of any warning on its trajectory's energy.", "known_errors": ["Against 15 barriers of small molecules on Ru, Rh, Ir and NiAl, derived from measurements (three are those of functionals that match molecular beams, one of them RPBE), the mean absolute error was 0.41 eV (46% of the mean size) in rev-vdW-DF2, 0.50 (55%) in r²SCAN+rVV10, 0.35 (39%) in optB88-vdW and 0.16 (18%) in RPBE. On average rev-vdW-DF2 put the 7 from the gas 0.56 eV (77%) too low, the 5 splittings on the surface 0.29 eV (31%) too low and the 3 recombinations 0.28 eV (22%) too high. In rev-vdW-DF2, 29 differences between them of over 0.2 eV (0.87 on average) were 58% off, and 86% had the right sign. So rev-vdW-DF2 missed our pass mark (0.2 eV and 25%, with differences under 50% off and 85% right in sign). RPBE met it. Trends between faces are barely tested. No measured case had a halogen, a precursor or a large ligand, or was on Mo or a silicide.", "In all 26 whole reactions that were checked against tabulated enthalpies (of metal halides, carbonyls and RuO₄), all four methods put the way from the gaseous precursor to the film too far uphill, by a mean 1.6 to 1.9 eV a molecule (47% to 57% of the mean size). Their spread doesn't show this error, and how it's shared among the steps is unknown.", "A random 162 steps were searched again on PET-MAD alone, about three times as hard and from another seed. In rev-vdW-DF2 its top was over 0.1 eV lower (about 14% of a typical barrier) in 24, and that much higher in 11. Only 10 of the lower ones were converged saddles that lead to the products, and those were at most 0.5 eV lower.", "As a test of the program alone, VASP made r²SCAN+rVV10 single points on the same structures for 1099 steps of smaller fragments without spin. Its barriers differed from our DFT code's by a mean 0.004 eV (0.6% of their mean size), and by at most 0.03."], "outcome": "The top is a saddle that was converged on DFT's forces, with a negative curvature along its mode. DFT relaxations from its two sides gave the structures before and after it. Those could stop at 0.05 eV/Å, so either may be a shelf and no true minimum. It's the highest point of a path of several stages, not all of which DFT followed.", "top_above_the_reactants_eV": {"rev-vdW-DF2": 1.04, "r²SCAN+rVV10": 0.99, "optB88-vdW": 0.99, "RPBE": 1.63, "range": "0.64 eV, 55% of their mean size (0.05 eV without RPBE)"}, "top_above_the_free_molecule_eV": {"rev-vdW-DF2": -0.59, "r²SCAN+rVV10": -1.14, "optB88-vdW": -0.56, "RPBE": 1.02, "range": "2.16 eV, 261% of their mean size (0.58 eV without RPBE)", "signs": "differ, but only by RPBE's"}, "reaction_energy_eV": {"rev-vdW-DF2": 1.05, "r²SCAN+rVV10": 1.02, "optB88-vdW": 1.0, "RPBE": 1.49, "range": "0.49 eV, 43% of their mean size (0.05 eV without RPBE)", "signs": "agree"}, "rates": {"about": "By transition-state theory, at kT/h over the highest in free energy of the top and the two sides, with no tunnelling, diffusion or count of equivalent paths. Where two fragments meet, a constant is per site, and is to be multiplied by both coverages. The adsorbate's atoms vibrate harmonically on a rigid slab, with imaginary modes and those under 50 cm⁻¹ raised to that, which understates the entropy of what is loosely bound.", "°C": [200, 300, 400], "forward": {"rev-vdW-DF2_zero_point_change_to_the_top_eV": -0.01, "rev-vdW-DF2_prefactor_over_the_top_at_300_°C_per_s": "2.0e+11", "log10_rate_constant_per_s": {"rev-vdW-DF2": [0.3, 2.2, 3.6], "r²SCAN+rVV10": [0.8, 2.6, 3.9], "optB88-vdW": [0.9, 2.7, 4.0], "RPBE": [-6.0, -3.0, -0.9], "range": [6.9, 5.7, 4.9], "range_without_RPBE": [0.6, 0.5, 0.4]}}, "backward": {"rev-vdW-DF2_zero_point_change_to_the_top_eV": 0.0, "rev-vdW-DF2_prefactor_over_the_top_at_300_°C_per_s": "1.1e+12", "log10_rate_constant_per_s": {"rev-vdW-DF2": [12.2, 12.1, 12.1], "r²SCAN+rVV10": [12.3, 12.3, 12.2], "optB88-vdW": [12.2, 12.1, 12.1], "RPBE": [10.6, 10.8, 11.0], "range": [1.7, 1.5, 1.2], "range_without_RPBE": [0.1, 0.2, 0.1]}}, "from_the_gas": {"about": "Of an ideal gas that is trapped at every collision, and then either leaves or takes this step, on 15 sites a nm².", "collisions_per_site_and_s_at_10_Pa": [7600.0, 6900.0, 6300.0], "log10_chance_per_collision": {"rev-vdW-DF2": [-0.3, -1.1, -1.8], "r²SCAN+rVV10": [0.0, 0.0, 0.0], "optB88-vdW": [-0.5, -1.3, -1.9], "RPBE": [-17.2, -15.2, -13.8], "range": [17.2, 15.2, 13.8], "range_without_RPBE": [0.5, 1.3, 1.9]}}}, "in_rev-vdW-DF2": {"apart": {"AlH2(Me-amd)*": "Al to 3 Cu; H to 3 Cu; H to 1 Cu", "AlH2*": "Al to 3 Cu; H to 1 Cu", "Me-amd*": "N to 1 Cu (×2)"}, "along_the_path": {"before": {"eV_against_the_top_on_the_structures_mesh": -0.65, "parting_Al1–N6_Å": 1.96, "bonded": "Al to 3 Cu; N to 1 Cu (×2); H to 1 Cu"}, "top": {"eV_against_the_top_on_the_structures_mesh": 0.0, "parting_Al1–N6_Å": 3.84, "bonded": "Al to 3 Cu; N to 1 Cu (×2); H to 1 Cu"}, "after": {"eV_against_the_top_on_the_structures_mesh": -0.03, "parting_Al1–N6_Å": 4.22, "bonded": "Al to 3 Cu; N to 2 Cu; N to 1 Cu; H to 1 Cu"}}, "at_the_top": {"bonds_to_the_slab_Å": {"Al1–Cu(s)": [2.41, 2.42, 2.46], "N6–Cu(s)": [2.03], "N12–Cu(s)": [1.97], "H17–Cu(s)": [1.64]}, "own_bonds_Å": {"C2–N6": 1.47, "N6–C7": 1.35, "C7–C8": 1.51, "C7–N12": 1.32, "N12–C13": 1.46, "Al1–H17": 1.79, "Al1–H18": 1.6}, "bader_charge_e": 0.1, "bader_charges_e": {"Al1": 1.8, "C2": 0.32, "N6": -1.1, "C7": 1.01, "C8": 0.01, "N12": -1.12, "C13": 0.33}, "work_function_eV": {"clean": 5.02, "with_it": 3.92}, "d_band_centre_of_the_bonded_atoms_when_clean_eV": -2.44, "largest_move_of_a_slab_atom_Å": 0.17, "wavenumbers_cm-1": "24i 49 69 88 92 101 144 173 188 203 225 239 272 285 324 349 383 427 431 524 554 596 805 955 1003 1021 1038 1068 1084 1097 1124 1141 1333 1341 1360 1376 1401 1410 1422 1429 1431 1443 1458 1500 1830 2875 2886 2929 2940 2945 2951 2956 3022 3066", "structure_Å": "Al1 0.00 0.00 1.91; C2 -3.36 -2.80 2.74; H3 -2.63 -2.70 3.57; H4 -2.98 -3.58 2.07; H5 -4.32 -3.16 3.16; N6 -3.51 -1.55 1.99; C7 -3.85 -0.45 2.69; C8 -4.09 -0.56 4.18; H9 -3.13 -0.59 4.72; H10 -4.62 -1.49 4.42; H11 -4.67 0.28 4.56; N12 -3.96 0.72 2.08; C13 -4.24 1.92 2.86; H14 -4.11 2.80 2.21; H15 -3.55 2.04 3.71; H16 -5.28 1.94 3.24; H17 -0.04 -1.78 1.70; H18 -0.16 0.27 3.47; Cu(s) -1.30 0.77 -0.03; Cu(s) -0.04 -1.56 0.08; Cu(s) 1.26 0.76 -0.01; Cu(s) -2.63 -1.47 0.16; Cu(s) -3.87 0.80 0.11"}}, "notes": ["No barrier was sought between the gas and its adsorbed state."], "run_times": ["a search for a fragment's poses with the learned potential PET-MAD (82 atoms): 1,169 s on 16 vCPUs (AMD EPYC).", "a search for a step's saddles with the learned potential PET-MAD, 2 runs (82 atoms): 1,527 to 3,360 s each on 16 vCPUs (AMD EPYC 9755, Intel Xeon).", "rev-vdW-DF2 search for a saddle and its ends in our DFT code, with the learned potential PET-MAD choosing the steps, 2 runs (82 atoms): 821 to 1,058 s each on 16 vCPUs (AMD EPYC, AMD EPYC 9755).", "rev-vdW-DF2 relaxation of a slab in our DFT code (64 atoms): 33 s on 16 vCPUs (AMD EPYC).", "rev-vdW-DF2 single point on a slab in our DFT code, with a search for lower electronic states, 3 runs (64 to 82 atoms): 22 to 791 s each on 16 vCPUs (AMD EPYC, AMD EPYC 9755).", "r²SCAN+rVV10 single point on a slab in our DFT code, with a search for lower electronic states, 2 runs (64 to 82 atoms): 210 to 438 s each on 16 vCPUs (AMD EPYC, AMD EPYC 9755).", "optB88-vdW single point on a slab in our DFT code, with a search for lower electronic states, 2 runs (64 to 82 atoms): 73 to 174 s each on 16 vCPUs (AMD EPYC 9755, Intel Xeon).", "RPBE single point on a slab in our DFT code, with a search for lower electronic states, 2 runs (64 to 82 atoms): 50 to 131 s each on 16 vCPUs (AMD EPYC, AMD EPYC 9755).", "searches for saddles and their ends with a learned potential, and not DFT (82 atoms): 26 s on one shared H100.", "rev-vdW-DF2 force constants of an adsorbate by finite differences in our DFT code, 3 runs (82 atoms): 1,002 to 1,155 s each on 16 vCPUs (AMD EPYC 9755)."]}